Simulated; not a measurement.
{"formula": "Mg4Ni3In8", "space_group": "P-4m2", "property": "relaxed structure and formation energy", "method": {"name": "r²SCAN", "program": "dft", "known_error": "On alloys and other crystals with few anions or none in our tests, it missed measured formation enthalpies by 0.05 eV per atom and volumes by 1.5% on average. Its competing phases and elements may have used any of our builds. Put on one zero, their energies agreed within 0.13 meV per atom in nine of ten, but about one magnetic run in fifty ended in another state."}, "notes": ["A learned potential took the relaxation's first steps, and DFT finished it. No distortion of lower symmetry was looked for, except any that an order of spins or orbitals brings, so the crystal may be unstable against one.", "The hull is built from a list of measured and predicted phases of these elements, in the same method. Most of those were relaxed by a learned potential and then loosely by DFT, which in a few left the potential's cell as it was.", "In our tests the cohesive energies of 22 transition metals missed by 0.4 eV per atom on average, and a compound carries its elements' errors in proportion.", "The states at the Fermi level are averaged over about 0.1 eV.", "A label such as Mg1 counts that element's sites, in the structure's order.", "The formation energy is relative to hcp Mg, ferromagnetic fcc Ni and tetragonal In.", "Our list of phases has no other structure of this formula, so none was compared."], "structure": {"cell": {"a": 4.373, "c": 16.128}, "sites": [["Mg", "2g", 0, 0.5, 0.1012], ["Mg", "2g", 0, 0.5, 0.5993], ["Ni", "1a", 0, 0, 0], ["Ni", "1b", 0.5, 0.5, 0], ["Ni", "1c", 0.5, 0.5, 0.5], ["In", "2e", 0, 0, 0.2574], ["In", "2f", 0.5, 0.5, 0.2497], ["In", "2g", 0, 0.5, 0.4159], ["In", "2g", 0, 0.5, 0.9109]], "relaxed_in": "r²SCAN", "before_relaxation": {"source": "a calculated one from the Alexandria database", "space_group": "P-4m2", "cell": {"a": 4.415, "c": 16.412}, "sites": [["Mg", "2g", 0, 0.5, 0.0992], ["Mg", "2g", 0, 0.5, 0.5985], ["Ni", "1a", 0, 0, 0], ["Ni", "1b", 0.5, 0.5, 0], ["Ni", "1c", 0.5, 0.5, 0.5], ["In", "2e", 0, 0, 0.2548], ["In", "2f", 0.5, 0.5, 0.2502], ["In", "2g", 0, 0.5, 0.4158], ["In", "2g", 0, 0.5, 0.9095]]}}, "values": {"formation_energy_eV_per_atom": -0.103, "energy_above_hull_meV_per_atom": 77, "cohesive_energy_eV_per_atom": 2.77, "band_gap_eV": 0.0, "states_at_fermi_level_per_eV_per_atom": 0.45, "unenhanced_sommerfeld_coefficient_mJ_per_K2_per_mol_of_atoms": 1.06, "density_g_per_cm3": 6.42, "volume_Å3_per_atom": 20.56, "magnetic_order": "none", "dimensions_of_bonding": 3, "is_polar": false, "nearest_neighbours_Å": {"Ni–In": 2.57, "Mg–Ni": 2.71, "In–In": 3.09}, "neighbours": {"Mg1": "4 Ni at 2.73 Å and 9 In at 3.07 to 3.34 Å", "Mg2": "2 Ni at 2.71 Å and 9 In at 2.96 to 3.27 Å", "Ni1 and Ni2": "4 In at 2.62 Å, 4 Mg at 2.73 Å and 4 Ni at 3.09 Å [distorted cuboctahedron]", "Ni3": "4 In at 2.57 Å and 4 Mg at 2.71 Å", "In1 and In2": "8 In at 3.09 to 3.49 Å and 4 Mg at 3.18 to 3.34 Å [cuboctahedron]", "In3": "2 Ni at 2.57 Å (116° apart), 5 Mg (1 at 2.96 and 4 at 3.10 Å) and 4 In (2 at 3.36 and 2 at 3.46 Å)", "In4": "4 Ni at 2.62 Å, 5 Mg (1 at 3.07 and 4 at 3.10 Å) and 4 In (2 at 3.39 and 2 at 3.49 Å)"}, "lowest_mixture_of_other_formulas": [{"formula": "MgIn", "space_group": "P4/mmm", "share_of_atoms": 0.489, "formation_energy_eV_per_atom": -0.136, "structure_is_from": "the Materials Project"}, {"formula": "Ni2In3", "space_group": "P-3m1", "share_of_atoms": 0.444, "formation_energy_eV_per_atom": -0.223, "structure_is_from": "the Materials Project"}, {"formula": "MgNiIn", "space_group": "Fddd", "share_of_atoms": 0.067, "formation_energy_eV_per_atom": -0.218, "structure_is_from": "Alexandria"}], "energy_above_that_mixture_meV_per_atom": 77}, "notes_on_the_results": {"notes": ["No lower state came from starting with parallel or opposed spins."]}, "run_times": {"relaxation_and_ground_state": ["The learned potential PET-OMat, first guess at the structure, which DFT may not use (15 atoms): 10 s on 4 vCPUs (AMD EPYC).", "r²SCAN single point, 7 runs (15 atoms): from 11 s (128 k-points, light settings) to 48 s (128 k-points, spin-polarised, light settings) on 4 vCPUs, summing to 2.9 min.", "r²SCAN single point, 3 runs (30 atoms, 64 k-points, spin-polarised, light settings): 37 to 53 s each on 16 vCPUs, summing to 2.2 min.", "r²SCAN relaxation, 2 runs (15 atoms): 14 s (144 k-points, 6 steps) and 18 s (363 k-points, 4 steps) on 16 vCPUs (AMD EPYC).", "r²SCAN single point with band energies (15 atoms, 243 k-points, bands at 100 k-points): 15 s on 16 vCPUs (AMD EPYC).", "Together these used 60 vCPU-minutes."]}}